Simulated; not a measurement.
{"formula": "MgV2O6", "space_group": "C2/m", "property": "Bader charges", "method": {"name": "r²SCAN, with Bader's analysis of the density", "program": "our DFT code", "known_error": "In our tests on over 100 crystals, our DFT code's and VASP's mean charges of an element differed by 0.01 e in the median, and by about 0.3 e at most, in perchlorates, where our DFT code's match a calculation with all the electrons."}, "notes": ["Sites are numbered by element in the order of the structure's list, and are given only where an element's atoms differ by 0.05 e or more.", "A Bader charge is not an oxidation state: in a salt it's usually smaller, and in an alloy it also counts how the atoms share the space.", "Our own script averages the atoms' charges, and gives any maximum of the density on a bond between two like atoms of a non-metal or metalloid to those atoms.", "The remaining notes are on the crystal's structure and ground state.", "A real form can lie above another if it is made at high pressure or temperature. DFT can also misrank two forms, as r²SCAN puts rutile above anatase, and hcp Co above bcc.", "In our tests on thirteen oxides of pentavalent V, the gap in r²SCAN was from 13% narrower than the measured one to 30% wider, and more often wider."], "caution": "The crystal's structure or ground state is in some doubt; see the notes after the results.", "values": {"mean_charges_e": {"Mg": 1.78, "V": 2.32, "O": -1.07}, "charges_of_unlike_sites_e": {"O1": -1.02, "O2": -1.1, "O3": -1.09}, "mean_basin_volumes_Å3": {"Mg": 5.0, "V": 6.7, "O": 13.8}}, "structure": {"cell": {"a": 9.327, "b": 3.439, "c": 6.785, "beta": 111.56}, "sites": [["Mg", "2a", 0, 0, 0], ["V", "4i", 0.1953, 0, 0.6597], ["O", "4i", 0.0418, 0, 0.7268], ["O", "4i", 0.3084, 0, 0.4363], ["O", "4i", 0.3489, 0, 0.8853]], "relaxed_in": "r²SCAN", "starting_structure": "a calculated one from the Open Quantum Materials Database"}, "ground_state": {"method": "r²SCAN", "program": "our DFT code", "energy_above_hull_meV_per_atom": 13, "magnetic_order": "none"}, "notes_on_the_results": {"notes": ["The remaining notes are on the crystal's structure and ground state.", "The crystal's relaxation began in space group P-1 with 9 atoms in the primitive cell, and ended within 0.03 Å of the higher symmetry of space group C2/m.", "The crystal lies 13 meV per atom above another structure of this formula, one built by analogy with a form of NiV₂O₆, in space group C2/c."]}, "run_times": {"this_property": ["Our DFT code, r²SCAN single point with Bader charges (9 atoms, 450 k-points): 15 s on 4 vCPUs (AMD EPYC)."]}}